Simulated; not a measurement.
{"formula": "Mg5ZnO6", "space_group": "C2/m", "property": "point defect", "of": {"defect": "Dy on Zn's site"}, "method": {"name": "HSE06 supercell at one k-point, with the atoms held where r²SCAN left them after a search in PBEsol, and corrected for its size, with the 4f electrons of Dy held in the core, as many as Dy³⁺ has", "program": "VASP 6.6.1, with our DFT code for the band gap and the permittivities, and pydefect 0.10.1 for the correction", "known_error": "This sort of defect wasn't checked systematically, but donors' levels deeper than 0.1 eV were 0.3 eV from measured ones on average, and anion vacancies' 0.5 eV; any level at which the 4f shell of Dy gains or loses an electron is missing, and so is any charge that needs one."}, "notes": ["Charges from +1 to −1 were calculated, in a supercell of 96 atoms whose images lie 10.3 Å apart. There, at one mean-value k-point, away from Γ, VASP relaxed ten defect structures with PBEsol, and then, with r²SCAN, the best at each charge that the defect held. A relaxation stops, often at its first step in the second functional, once it is predicted to gain under 4 meV more in the first or 8 meV in the second, and that gain is counted. One that runs out of steps may have up to 50 meV left. The size correction (after Kumagai and Oba) uses a static permittivity of 11.3 to 11.4 by axis.", "Only the nearest neighbours are listed, so longer bonds may be left out.", "The remaining notes are on the crystal's structure and ground state.", "The gap in r²SCAN is typically 20 to 30% too narrow, by our tests."], "caution": "Some of these results are doubtful; see the notes after them.", "structure": {"cell": {"a": 5.164, "b": 8.94, "c": 5.163, "beta": 109.51}, "sites": [["Mg", "2a", 0, 0, 0], ["Mg", "4g", 0, 0.3346, 0], ["Mg", "4h", 0, 0.1669, 0.5], ["Zn", "2d", 0, 0.5, 0.5], ["O", "4i", 0.2467, 0, 0.7535], ["O", "8j", 0.2472, 0.1687, 0.2479]], "relaxed_in": "r²SCAN", "starting_structure": "a calculated one from the Alexandria database"}, "values": {"host_band_gap_eV": 5.5, "stable_charges": [1, 0], "transition_levels": [{"charges": "+1/0", "above_valence_band_eV": 5.46, "below_conduction_band_eV": 0.04, "kind": "shallow donor"}]}, "ground_state": {"method": "r²SCAN", "program": "our DFT code", "energy_above_hull_meV_per_atom": 15, "magnetic_order": "none"}, "notes_on_the_results": {"notes": ["VASP then ran HSE06 on two of the defect's structures and on the perfect cell, with the atoms held. Those are the states that were stable in r²SCAN or might become so, and the hybrid hasn't tested any other charge. The valence-band top is the perfect cell's highest level, moved by r²SCAN's step from its k-point to the true top, and the gap of 5.5 eV is HSE06's by our DFT code.", "As the Fermi level rises through the gap, the defect's charge goes from +1 to 0. (+1/0) is shallow: no deeper state of its electron was found, and a hydrogen-like model with a calculated band mass of 0.35 free-electron masses binds it by roughly 0.037 eV. No negative state was found to be stable in the gap.", "Counting from the valence-band top, the study from r²SCAN's energies, in the same gap, has (+1/0) shallow, about 0.037 eV from the conduction-band bottom by a hydrogen-like model.", "At a charge of +1, it has 6 O at 2.19 Å, where Zn had 6 O at 2.13 Å.", "In HSE06 some of the charge is in a band at a charge of 0, so that state is left out.", "The 4f electrons of Dy are held in the core, so any band edge, level or trapping that they would bring is left out. At a charge of −1 the extra electrons spread widely from each of the search's usual starting structures that settled in PBEsol, whose conduction band lies too low. So four distorted starting structures were relaxed again at a k-point where that band lies 1.03 eV higher. None gave a settled structure with those electrons localised in the gap. A DX centre isn't ruled out.", "These further numbers aren't settled. A state at a charge of 0 isn't counted, since some of the charge is in a band. If it is counted, then by HSE06's own states, at +1 and 0, (+1/0) lies 0.36 eV inside the conduction band. The energy of so spread an electron depends on the cell. At its one k-point, the perfect crystal's lowest empty level lies 0.64 eV above the conduction-band bottom, and the electron gains up to 0.15 eV by exchange with itself.", "A shallow level's depth isn't the hybrid's own, since the model takes its mass and permittivity from the study in r²SCAN. HSE06 often makes so wide a gap too narrow, by a few tenths of an eV or, in the widest, by over 2 eV, so levels may lie further from one edge or both than is given, and one just inside the true gap may be missed."]}, "run_times": {"this_property": ["Our DFT code, r²SCAN single point (12 atoms, 84 k-points): 6 s on 4 vCPUs (AMD EPYC).", "Our DFT code, HSE06 single point with band energies (12 atoms, 60 k-points, bands at 2 k-points): 35 s on 16 vCPUs (AMD EPYC).", "Our DFT code, r²SCAN single point with band energies (12 atoms, 192 k-points, bands at 4 k-points): 11 s on 4 vCPUs (AMD EPYC).", "Our DFT code, r²SCAN DFPT Γ-point phonons, permittivity and Born charges with their ground state (12 atoms, 84 k-points, further k-points of its own for the field's response): 22 s on 16 vCPUs (AMD EPYC).", "pydefect, finite-size charge corrections, 11 runs: 2 s each on 4 vCPUs, summing to 22 s.", "Its runs, timed or not, include those on the perfect crystal, and the semilocal search for the defect's structures."]}}